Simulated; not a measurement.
{"formula": "SrCaAgSb", "space_group": "F-43m", "property": "refractive index and optical absorption", "method": {"name": "r²SCAN+rVV10 by independent particles, moved to HSE06's gap, without excitons, local fields, phonons or spin–orbit coupling", "program": "dft", "known_error": "In our tests on 54 crystals with direct gaps over 1.2 eV, it missed the refractive index measured below the gap by 3% on average, while Abbe numbers were about a quarter too high, and absorption near the edge was often only half the measured."}, "notes": ["If p, d or f levels of Sb form a band edge, spin–orbit coupling mixes them, which can brighten a weak or forbidden transition, though not one that parity forbids.", "The onsets share the error of HSE06's gap. In our tests on 80 compounds of Cu or Ag, HSE06 missed the measured gap by 0.35 eV on average, and was usually too narrow.", "Coordinates of k are in the reciprocal axes of the conventional cell."], "caution": "Some of these results are doubtful; see the notes after them.", "structure": {"cell": {"a": 7.694}, "sites": [["Sr", "4a", 0, 0, 0], ["Ca", "4b", 0.5, 0.5, 0.5], ["Ag", "4c", 0.25, 0.25, 0.25], ["Sb", "4d", 0.75, 0.75, 0.75]], "relaxed_in": "r²SCAN+rVV10", "starting_structure": "a calculated one from the Alexandria database"}, "values": {"refractive_index_at_long_wavelengths": 7.16, "electronic_permittivity": 51.2, "refractive_index_at_589_nm": 2.68, "abbe_number": null, "onset_of_direct_absorption_at_1_per_μm_eV": 0.26, "onset_above_band_gap_eV": 0.07, "onset_of_direct_absorption_at_10_per_μm_eV": 0.47, "direct_absorption_at_589_nm_per_μm": 33, "efficiency_of_an_ideal_solar_cell_0.5_μm_thick_by_direct_absorption_percent": 1.3}, "ground_state": {"method": "r²SCAN+rVV10", "program": "dft", "energy_above_hull_meV_per_atom": 113, "magnetic_order": "none"}, "notes_on_the_results": {"notes": ["Every transition is moved down by 0.05 eV, which makes the least direct gap 0.24 eV, as in HSE06. The band gap in HSE06 is 0.19 eV, and without phonons nothing is absorbed between the two.", "The transition across r²SCAN+rVV10's least direct gap, at a point near k = (0.5, 0.5, 0.48), is weak: its Kane energy 2|p|²/m is 0.83 eV, as a mean over polarisations. The first transition at that point whose mean Kane energy is 1 eV or more lies 0.05 eV higher.", "Up to 7 eV, the mean ε₂, smoothed by 0.1 eV, has peaks of 68 at 0.7 eV, 15 at 2.8 eV and 6.0 at 5.9 eV.", "Light of 589 nm lies above the direct gap, so the index there is the real part of a complex one, which we haven't tested and which can change fast with the wavelength. The index rises by 0.6349 from 656 to 486 nm, for an Abbe number of 2.7, which doesn't count, since the crystal absorbs at or near those wavelengths.", "Sunlight (AM1.5G) offers 69.0 mA/cm² above the band gap of 0.19 eV, of which a film 500 nm thick on a mirror, with no reflection at its front, absorbs 69.0. With only the radiative loss of a perfect absorber with that gap, a film's efficiency would be 1.3%.", "The remaining notes are on the crystal's structure and ground state.", "In r²SCAN+rVV10, a gap as narrow as this crystal's is often half the real one, or less."]}, "run_times": {"this_property": ["HSE06 single point with band energies, 3 runs (4 atoms, 5×5×5 k-mesh): from 18 s to 22 s (both of those: bands at 3 k-points) on 16 vCPUs (AMD EPYC), summing to 60 s.", "r²SCAN+rVV10 single point with independent-particle optics, 2 runs (4 atoms, 7×7×7 k-mesh): 9 s (1 k-point for the optics, 16 empty bands) and 2.9 min (31 empty bands, k·p interpolation between the k-points) on 4 vCPUs (AMD EPYC).", "Together these used 28 vCPU-minutes."]}}